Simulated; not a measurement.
{"formula": "TaV14Mo", "space_group": "Cmmm", "property": "Bader charges", "method": {"name": "r²SCAN, with Bader's analysis of the density", "program": "our DFT code", "known_error": "In our tests on over 100 crystals, our DFT code's and VASP's mean charges of an element differed by 0.01 e in the median, and by about 0.3 e at most, in perchlorates, where our DFT code's match a calculation with all the electrons."}, "notes": ["Sites are numbered by element in the order of the structure's list, and are given only where an element's atoms differ by 0.05 e or more.", "A Bader charge is not an oxidation state: in a salt it's usually smaller, and in an alloy it also counts how the atoms share the space.", "Our own script averages the atoms' charges, and gives any maximum of the density on a bond between two like atoms of a non-metal or metalloid to those atoms.", "Electrons between the atoms, as in an electride, count as an atom's unless the density has a maximum there.", "The values leave out spin–orbit coupling.", "The remaining notes are on the crystal's structure and ground state.", "r²SCAN can give a metal moments that are too large, or that the real one lacks, and can choose the wrong order."], "caution": "The crystal's structure or ground state is in some doubt; see the notes after the results.", "structure": {"cell": {"a": 6.081, "b": 8.625, "c": 8.477}, "sites": [["Ta", "2a", 0, 0, 0], ["V", "2c", 0.5, 0, 0.5], ["V", "2d", 0, 0, 0.5], ["V", "4e", 0.25, 0.25, 0], ["V", "4f", 0.25, 0.25, 0.5], ["V", "8n", 0, 0.2467, 0.2567], ["V", "8o", 0.2559, 0, 0.258], ["Mo", "2b", 0.5, 0, 0]], "relaxed_in": "r²SCAN", "starting_structure": "a calculated one from the Alexandria database"}, "values": {"mean_charges_e": {"Ta": -0.45, "V": 0.11, "Mo": -1.03}, "charges_of_unlike_sites_e": {"V1": 0.0, "V2": 0.03, "V3": 0.26, "V4": 0.02, "V5": 0.1, "V6": 0.13}, "mean_basin_volumes_Å3": {"Ta": 18.6, "V": 13.2, "Mo": 19.5}}, "ground_state": {"method": "r²SCAN", "program": "our DFT code", "energy_above_hull_meV_per_atom": 51, "magnetic_order": "antiferromagnetic"}, "notes_on_the_results": {"notes": ["The remaining notes are on the crystal's structure and ground state.", "In its magnetic order, a distortion strains the crystal by up to 0.6%, which is averaged out in the structure that is given."]}, "run_times": {"this_property": ["Our DFT code, r²SCAN single point with Bader charges (32 atoms, 480 k-points, spin-polarised): 17 min on 16 vCPUs (AMD EPYC)."]}}